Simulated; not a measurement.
{"formula": "RhAsS", "space_group": "Pmn2_1", "property": "orbital make-up of the electronic states", "method": {"name": "r²SCAN, with Löwdin's projections of the states", "program": "our DFT code", "known_error": "In our tests on 61 crystals, our DFT code and VASP agreed within 0.05 eV on a centre and 1 point on a share nine times in ten, but another choice of orbitals often changes a share by 10 to 60% of itself, and typically moves a centre by 0.1 eV, or by 0.3 for an early metal's d and 0.7 for a metal's p."}, "notes": ["Our DFT code projects the states on free atoms' orbitals, made orthogonal by Löwdin's method, and our own script averages over energy, so counts and shares are approximate.", "A shell's centre is the mean energy of the middle 80% of its filled states, over all its element's atoms, and its marks are the means around their 10% and 90% points. Its count includes its share of the bonds, so a formally empty shell has one too.", "Energies are from the valence-band top, and states are counted down to −12 eV, or −17 for As 4s, As 4p and S 3p. A shell may have gaps between its marks, so its centre is a mean and needn't be a level. Weight in a distant band can pull a mark far out, and the centre too.", "The shares of the highest filled and the lowest empty state are means over any states that are degenerate with them. Those within 0.3 eV can differ, since a flatter band nearby can outweigh that state.", "The rest of the states lies in shells that aren't named, such as most elements' outer s, or in no orbital, as between the atoms. Most metals' empty p shells aren't projected on, so their neighbours' counts and shares take in part of that weight."], "caution": "The crystal's structure or ground state is in some doubt; see the notes after the results.", "values": {"filled_shells": {"Rh 4d": {"electrons_per_atom": 8.1, "centre_eV": -3.15, "lower_mark_eV": -5.9, "upper_mark_eV": -1.6}, "As 4s": {"electrons_per_atom": 1.6, "centre_eV": -11.41, "lower_mark_eV": -14.5, "upper_mark_eV": -7.1}, "As 4p": {"electrons_per_atom": 3.2, "centre_eV": -4.04, "lower_mark_eV": -8.0, "upper_mark_eV": -1.4}, "S 3p": {"electrons_per_atom": 4.4, "centre_eV": -4.52, "lower_mark_eV": -7.3, "upper_mark_eV": -1.4}}, "shares_within_0.3_eV_of_the_valence_band_top_percent": {"S 3p": 51, "As 4p": 23, "Rh 4d": 22, "the rest": 3}, "shares_within_0.3_eV_of_the_conduction_band_bottom_percent": {"Rh 4d": 62, "As 4s": 12, "As 4p": 8, "S 3p": 7, "the rest": 10}, "shares_of_the_highest_filled_state_percent": {"S 3p": 53, "As 4p": 25, "Rh 4d": 19, "the rest": 3}, "shares_of_the_lowest_empty_state_percent": {"Rh 4d": 69, "As 4s": 13, "As 4p": 5, "S 3p": 3, "the rest": 11}}, "structure": {"cell": {"a": 3.661, "b": 4.742, "c": 5.816}, "sites": [["Rh", "2a", 0, 0.247, 0], ["As", "2a", 0, 0.452, 0.3806], ["S", "2a", 0, 0.0611, 0.6187]], "relaxed_in": "r²SCAN", "starting_structure": "a calculated one from the Alexandria database"}, "ground_state": {"method": "r²SCAN", "program": "our DFT code", "energy_above_hull_meV_per_atom": 33, "magnetic_order": "none"}, "notes_on_the_results": {"notes": ["The remaining notes are on the crystal's structure and ground state.", "The crystal lies 33 meV per atom above another structure of this formula, one built by analogy with a form of CoAsS, in space group Pca2_1.", "In r²SCAN, a gap as narrow as this crystal's is often half the real one, or less."]}, "run_times": {"this_property": ["Our DFT code, r²SCAN single point with density of states (6 atoms, 240 k-points, 1,800-point k-mesh for the density of states): 17 s on 16 vCPUs (AMD EPYC)."]}}